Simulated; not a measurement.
{"formula": "LaAgAu2Al2", "space_group": "P-3m1", "property": "orbital make-up of the electronic states", "method": {"name": "r²SCAN, with Löwdin's projections of the states", "program": "our DFT code", "known_error": "In our tests on 61 crystals, our DFT code and VASP agreed within 0.05 eV on a centre and 1 point on a share nine times in ten, but another choice of orbitals often changes a share by 10 to 60% of itself, and typically moves a centre by 0.1 eV, or by 0.3 for an early metal's d and 0.7 for a metal's p."}, "notes": ["Our DFT code projects the states on free atoms' orbitals, made orthogonal by Löwdin's method, and our own script averages over energy, so counts and shares are approximate.", "A shell's centre is the mean energy of the middle 80% of its filled states, over all its element's atoms, and its marks are the means around their 10% and 90% points. Its count includes its share of the bonds, so a formally empty shell has one too.", "Energies are from the Fermi level, and states are counted down to −12 eV, or −17 for La 5d and Al 3p. A shell may have gaps between its marks, so its centre is a mean and needn't be a level. Weight in a distant band can pull a mark far out, and the centre too.", "Densities of states are of both spins, and are converged to about 5%, except beside narrow peaks and in dips. Those at the Fermi level are averaged over about 0.1 eV, so beside a steep edge they take in its tail.", "The rest of the states lies in shells that aren't named, such as most elements' outer s, or in no orbital, as between the atoms. Most metals' empty p shells aren't projected on, so their neighbours' counts and shares take in part of that weight.", "The d shell of La is wide enough to take in part of the neighbours' states, so its weight in the filled states and at the Fermi level can be too high.", "The f shell of La is empty in the free atom, so its count is mixed in from other states, and its weight in the filled states and at the Fermi level depends much on the projection.", "These states are calculated without spin–orbit coupling, which would split Au 5d."], "structure": {"cell": {"a": 4.428, "c": 7.26}, "sites": [["La", "1a", 0, 0, 0], ["Ag", "1b", 0, 0, 0.5], ["Au", "2d", "1/3", "2/3", 0.2811], ["Al", "2d", "1/3", "2/3", 0.6626]], "relaxed_in": "r²SCAN", "starting_structure": "a calculated one from the Alexandria database"}, "values": {"filled_shells": {"La 5d": {"electrons_per_atom": 2.1, "centre_eV": -2.3, "lower_mark_eV": -6.2, "upper_mark_eV": -0.2}, "La 4f": {"electrons_per_atom": 0.2, "centre_eV": -2.05, "lower_mark_eV": -5.6, "upper_mark_eV": -0.2}, "Ag 4d": {"electrons_per_atom": 9.8, "centre_eV": -5.42, "lower_mark_eV": -6.8, "upper_mark_eV": -4.1}, "Au 5d": {"electrons_per_atom": 9.6, "centre_eV": -5.42, "lower_mark_eV": -6.6, "upper_mark_eV": -4.3}, "Al 3p": {"electrons_per_atom": 2.4, "centre_eV": -3.36, "lower_mark_eV": -7.3, "upper_mark_eV": -0.5}}, "states_at_the_fermi_level_per_eV_per_atom": 0.46, "mean_states_per_eV_per_atom_in_ranges_from_the_fermi_level": {"−1.5 to 0 eV": 0.42, "−0.3 to 0 eV": 0.46, "0 to 0.3 eV": 0.47, "0 to 1.5 eV": 0.43}, "shares_at_the_fermi_level_percent": {"La 5d": 36, "Al 3p": 36, "Au 5d": 8, "La 4f": 3, "Ag 4d": 2, "the rest": 15}, "states_at_the_fermi_level_per_eV_per_atom_of_its_element": {"La 5d": 1.01, "La 4f": 0.074, "Ag 4d": 0.065, "Au 5d": 0.11, "Al 3p": 0.5}}, "ground_state": {"method": "r²SCAN", "program": "our DFT code", "energy_above_hull_meV_per_atom": 68, "magnetic_order": "none"}, "notes_on_the_results": {"notes": ["Within 1.5 eV of the Fermi level the density of states, per eV and atom and averaged over about 0.1 eV, is highest (0.72) at −0.75 eV. It stays above half of that from −0.97 to −0.53 eV. Within 1.5 eV of the Fermi level it is lowest (0.29) at −1.35 eV."]}, "run_times": {"this_property": ["Our DFT code, r²SCAN single point with density of states (6 atoms, 405 k-points, 2,601-point k-mesh for the density of states): 12 s on 16 vCPUs (AMD EPYC)."]}}